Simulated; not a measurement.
{"formula": "AgCrO2", "space_group": "R-3m", "property": "quasiparticle band gap", "method": {"name": "G₀W₀ from r²SCAN, without phonons or spin–orbit coupling, but for the values that name the coupling", "program": "VASP 6.6.1", "known_error": "In our tests on 16 magnetic insulators of 3d metals, G₀W₀ from r²SCAN missed the measured gap, mostly an optical one, by 0.35 eV on average and by 1.1 at worst, and was usually too narrow."}, "notes": ["The d orbitals of Cr are filled as in the ground state, but neither r²SCAN nor G₀W₀ has a U.", "Whether the gap is direct is judged in the zone of the magnetic cell, which is twice as large as the crystal's primitive cell and folds its bands.", "VASP gives the quasiparticle levels, in the ground state's magnetic order, and our own scripts extrapolate them in k-points and basis and interpolate them between k-points.", "The remaining notes are on the crystal's structure and ground state.", "r²SCAN+U can choose the wrong magnetic order, or give one to a crystal that really has none."], "values": {"band_gap_eV": 2.48, "gap_type": "indirect", "least_direct_gap_eV": 2.76, "numerical_error_eV": 0.08, "band_gap_with_spin_orbit_eV": 2.47, "band_gap_in_r²SCAN_eV": 1.76, "quasiparticle_weight_at_valence_top": 0.7, "quasiparticle_weight_at_conduction_bottom": 0.75}, "measured": ["Measured: band gap 1.68 eV.", "Measured: smallest direct gap 2.9 eV (powder, diffuse reflectance)."], "structure": {"cell": {"a": 2.996, "c": 18.548}, "sites": [["Ag", "3a", 0, 0, 0], ["Cr", "3b", 0, 0, 0.5], ["O", "6c", 0, 0, 0.1131]], "relaxed_in": "r²SCAN+U (U = 1 eV on Cr)", "starting_structure": "a measured one from the Crystallography Open Database"}, "ground_state": {"method": "r²SCAN+U", "program": "our DFT code", "energy_above_hull_meV_per_atom": 0, "band_gap_eV": 2.04, "magnetic_order": "antiferromagnetic"}, "notes_on_the_results": {"notes": ["By their charge within the atoms' spheres, at the nearest k-points that were calculated, the states at the top are 58% Cr d and 20% O p, and those at the bottom 25% Ag d, 16% O p and 14% Cr d. In these runs r²SCAN's own gap is 1.76 eV. The electrons' permittivity ε∞, in the RPA on r²SCAN's orbitals, is 7.0 on the finest mesh. The quasiparticles' weights Z are 0.70 at the top and 0.75 at the bottom.", "Convergence: meshes of 16 and 32 k-points, with the screening and the empty bands cut off at 100 eV, put the two edge states 2.43 eV apart. Extrapolating the mesh changes that by −0.01 eV, and extrapolating the basis by +0.05 eV. These steps are numerical, and only their sum is G₀W₀'s gap. The basis's effect was found on a coarse mesh, with cutoffs of up to 400 eV, and carried to these states by a fit on their orbitals. The gap's numerical error is about ±0.08 eV, mostly from the basis.", "With spin–orbit coupling and the spins along c, the gap is 2.47 eV. The shifts are those of like states in self-consistent r²SCAN+U, at the edges' k-points and others near them in energy. That run has a U of 4 eV, starts from the collinear filling of the d orbitals, and tries no other."]}, "run_times": {"this_property": ["Our DFT code, r²SCAN+U single point with band energies (8 atoms, 512 k-points, bands at 4 k-points, spin-polarised): 11 s on 4 vCPUs (AMD EPYC)."]}}